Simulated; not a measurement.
{"formula": "Co2Ni5Cu", "space_group": "Immm", "property": "optical response and colour of a metal", "method": {"name": "r²SCAN", "program": "dft", "known_error": "In our tests on 21 metals, its reflectance near 633 nm missed the measured one by 4 percentage points in the median, but by 19 to 28 in copper, TiN and AuAl₂, and in an earlier test by 38 in VN."}, "notes": ["The spectrum is that of independent particles, without local fields or spin–orbit coupling. The free electrons' damping isn't calculated, but taken as 0.1 eV. The transitions between bands are smeared by 0.1 eV, and their lifetimes, which would smooth peaks and dips, are left out.", "A reflectance is a flat surface's at normal incidence, and the colour is that of its mirror reflection in daylight. They and ε are means over polarisations. The film is free-standing and has that mean ε, and the sunlight is AM1.5G. The sphere is far smaller than the wavelength, and a value for a range is a mean over photon energy.", "These are the figures of the magnetic order that is given, and can change much with that order. The plasma energy and colour can be far off if the moments are false.", "The lowest plasmon is taken as the first energy at which ε₁ rises through zero with an ε₂ under 2, or under 5 if that zero is sharp.", "The remaining notes are on the crystal's structure and ground state.", "r²SCAN puts the magnetic metals Cr, Fe and Co too low in energy beside many of their compounds, so one that has been made can seem unstable, most of all where that element is among its competing phases.", "r²SCAN can give a metal moments that are too large, or that the real one lacks, and can choose the wrong order."], "values": {"unscreened_plasma_energy_of_free_electrons_eV": 5.69, "least_unscreened_plasma_energy_over_polarisations_eV": 5.14, "polarisation_of_plasmon_and_onset": "along a", "lowest_plasmon_eV": null, "interband_onset_eV": null, "reflectance_percent": {"450 nm": 64, "550 nm": 68, "633 nm": 69, "650 nm": 70}, "permittivity_at_633_nm": {"ε1": -14, "ε2": 25}, "interband_ε2": {"0.5 eV": 82, "0.75 eV": 57, "1 eV": 49, "1.25 eV": 39, "1.5 eV": 34, "2 eV": 24, "3 eV": 13, "5 eV": 4.1}, "plasmonic_quality_−ε1/ε2_at_633_nm": 0.58, "colour_CIELAB": {"L*": 86, "a*": 0, "b*": 3, "C*": 3}, "sunlight_absorbed_by_an_opaque_piece_percent": 29, "daylight_through_a_10_nm_film_percent": 19, "width_of_hyperbolic_range_eV": 0.0, "absorption_of_a_small_sphere_in_water_um2_per_um3": {"400 to 700 nm": 13, "700 to 1350 nm": 3.3}, "mean_interband_ε2_from_800_to_2500_nm": 49}, "structure": {"cell": {"a": 2.428, "b": 7.699, "c": 9.272}, "sites": [["Co", "4i", 0, 0, 0.2549], ["Ni", "2a", 0, 0, 0], ["Ni", "8l", 0, 0.2667, 0.3708], ["Cu", "2d", 0.5, 0, 0.5]], "relaxed_in": "r²SCAN", "starting_structure": "a calculated one from the Alexandria database"}, "ground_state": {"method": "r²SCAN", "program": "dft", "energy_above_hull_meV_per_atom": 109, "magnetic_order": "ferromagnetic"}, "notes_on_the_results": {"notes": ["The free electrons' plasma energy is 5.69 eV (6.5 along a, 5.1 along b and 5.3 along c). The plasmon is given for light polarised along a, where the crystal conducts best. That polarisation's ε₁ first rises through zero at 5.74 eV, but with an ε₂ of 4.8 that is too damped to count as a plasmon. With such a loss a zero counts only if its width is under a fifth of its energy, and this one's width is 1.90 eV. That polarisation has no plasmon up to 24 eV.", "Up to 8 eV, the mean ε₂ of the transitions between bands has a local peak of 7.4 at 6.2 eV. For light polarised along a, the ε₂ of the transitions between bands is already over 1 at 0.3 eV, the lowest energy that is looked at, so no onset is given.", "At 633 nm, depending on the polarisation, it reflects 69% along a, 71% along b and 68% along c, a contrast of 3 points.", "Between 0.5 and 5 eV, a small sphere of it in water absorbs with its most prominent peak at 4.87 eV, where its cross-section for each volume is 112 μm² per μm³ and ε is −2.7 + 4.3i for the polarisation that absorbs most. The sphere's plasmon needs ε₁ near −3.5 and a small ε₂.", "From 6.05 eV to 6.20 eV, ε₁ is negative for one polarisation and positive for another, and that is the widest of several such stretches. But to count as hyperbolic it has to be larger in size than ε₂ in both, and no such range is 0.05 eV wide. Within that stretch it comes nearest at 6.15 eV, where ε is −0.79 + 7.0i along a, 0.70 + 6.9i along b and 0.20 + 7.5i along c."]}, "run_times": {"this_property": ["r²SCAN single point with independent-particle optics (8 atoms, 1,029 k-points, 143 bands, k·p interpolation between the k-points, spin-polarised): 3.7 min on 16 vCPUs (Intel Xeon)."]}}